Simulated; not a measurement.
{"formula": "GaF3", "space_group": "Cmcm", "property": "orbital make-up of the electronic states", "method": {"name": "r²SCAN, with Löwdin's projections of the states", "program": "our DFT code", "known_error": "In our tests on 61 crystals, our DFT code and VASP agreed within 0.05 eV on a centre and 1 point on a share nine times in ten, but another choice of orbitals often changes a share by 10 to 60% of itself, and typically moves a centre by 0.1 eV, or by 0.3 for an early metal's d and 0.7 for a metal's p."}, "notes": ["Our DFT code projects the states on free atoms' orbitals, made orthogonal by Löwdin's method, and our own script averages over energy, so counts and shares are approximate.", "A shell's centre is the mean energy of the middle 80% of its filled states, over all its element's atoms, and its marks are the means around their 10% and 90% points. Its count includes its share of the bonds, so a formally empty shell has one too.", "What a shell has below the lowest energy that is counted, as in the 2s bands of N, O and F, is left out, so its count can be short.", "Energies are from the valence-band top, and states are counted down to −12 eV, or −17 for Ga 4s. A shell may have gaps between its marks, so its centre is a mean and needn't be a level. Weight in a distant band can pull a mark far out, and the centre too.", "The shares of the highest filled and the lowest empty state are means over any states that are degenerate with them. Those within 0.3 eV can differ, since a flatter band nearby can outweigh that state.", "The rest of the states lies in shells that aren't named, such as most elements' outer s, or in no orbital, as between the atoms.", "The remaining notes are on the crystal's structure and ground state.", "The gap of a halide in r²SCAN is typically 25 to 35% too narrow, by our tests."], "structure": {"cell": {"a": 7.204, "b": 12.325, "c": 7.284}, "sites": [["Ga", "4a", 0, 0, 0], ["Ga", "8d", 0.25, 0.25, 0], ["F", "4c", 0, 0.0413, 0.25], ["F", "8f", 0, 0.2841, 0.0512], ["F", "8g", 0.2098, 0.7163, 0.25], ["F", "16h", 0.1862, 0.104, 0.5468]], "relaxed_in": "r²SCAN", "starting_structure": "a calculated one from the Materials Cloud three-dimensional crystals database, as copied in the data set Massive Atomic Diversity"}, "values": {"filled_shells": {"Ga 4s": {"electrons_per_atom": 0.4, "centre_eV": -5.24, "lower_mark_eV": -6.2, "upper_mark_eV": -3.5}, "Ga 4p": {"electrons_per_atom": 0.6, "centre_eV": -2.96, "lower_mark_eV": -4.6, "upper_mark_eV": -1.6}, "F 2p": {"electrons_per_atom": 5.6, "centre_eV": -1.42, "lower_mark_eV": -4.3, "upper_mark_eV": -0.3}}, "shares_within_0.3_eV_of_the_valence_band_top_percent": {"F 2p": 99, "the rest": 1}, "shares_within_0.3_eV_of_the_conduction_band_bottom_percent": {"Ga 4s": 71, "F 2p": 8, "Ga 4p": 3, "the rest": 18}, "shares_of_the_highest_filled_state_percent": {"F 2p": 100}, "shares_of_the_lowest_empty_state_percent": {"Ga 4s": 75, "F 2p": 7, "the rest": 18}}, "ground_state": {"method": "r²SCAN", "program": "our DFT code", "energy_above_hull_meV_per_atom": 10, "magnetic_order": "none"}, "notes_on_the_results": {"notes": ["The remaining notes are on the crystal's structure and ground state.", "The crystal lies 10 meV per atom above another structure of this formula, a measured one (COD 8100893) in space group R-3c."]}, "run_times": {"this_property": ["Our DFT code, r²SCAN single point with density of states (24 atoms, 4×4×4 k-mesh, 648-point k-mesh for the density of states): 28 s on 16 vCPUs (AMD EPYC)."]}}